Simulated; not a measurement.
{"formula": "Ba3GeO5", "space_group": "P-43m", "property": "spin–orbit splittings at the band edges", "method": {"name": "r²SCAN with spin–orbit coupling", "program": "dft", "known_error": "In our tests on 11 semiconductors with no atom heavier than tellurium, r²SCAN's split-off energies were typically 5% under the measured ones (in Carrier and Wei, arXiv:cond-mat/0403409), while its gaps are usually too narrow, and its spin splittings have had only one test against measurement (Sakano et al., arXiv:1205.3005)."}, "notes": ["The bands, and so the gap, were made self-consistent with spin–orbit coupling, with no atom moved.", "The remaining notes are on the crystal's structure and ground state.", "The gap in r²SCAN is typically 20 to 30% too narrow, by our tests."], "values": {"r²SCAN_gap_without_the_coupling_eV": 2.91, "r²SCAN_gap_with_the_coupling_eV": 2.9, "valence_top_at": "Γ", "conduction_bottom_at": "Γ", "valence_split_off_energy_eV": 0.022, "valence_spin_splitting_meV": 0, "valence_spin_splitting_coefficient_α_eV_Å": "under 0.05", "conduction_spin_splitting_meV": 0, "conduction_spin_splitting_coefficient_α_eV_Å": "under 0.05"}, "structure": {"cell": {"a": 5.57}, "sites": [["Ba", "3c", 0, 0.5, 0.5], ["Ge", "1a", 0, 0, 0], ["O", "1b", 0.5, 0.5, 0.5], ["O", "4e", 0.1828, 0.1828, 0.1828]], "relaxed_in": "r²SCAN", "starting_structure": "a calculated one from the Open Quantum Materials Database"}, "ground_state": {"method": "r²SCAN", "program": "dft", "energy_above_hull_meV_per_atom": 73, "magnetic_order": "none"}, "notes_on_the_results": {"notes": ["Without the coupling, the valence edge at Γ is a threefold level. With it, the edge there is twofold, counting spins, and a fourfold level lies 22 meV lower, which is the split-off energy. The coupling has the reverse of its sign in p orbitals, so papers often give this energy a minus sign.", "Without the coupling, the conduction edge isn't a threefold level that lies clear of the other bands, so it gets no split-off energy.", "Spins at the valence edge: the band's two branches lie within 1 meV of each other. Near Γ they have no splitting that is linear in k, or one with a coefficient under 0.05 eV Å.", "Spins at the conduction edge: the band's two branches lie within 1 meV of each other. Near Γ they have no splitting that is linear in k, or one with a coefficient under 0.05 eV Å.", "The remaining notes are on the crystal's structure and ground state.", "The crystal lies 73 meV per atom above another structure of this formula, one from the Materials Project in space group P4/ncc."]}, "run_times": {"this_property": ["r²SCAN+SOC single point with band energies (9 atoms, 54 k-points, with a search for the band edges over many further k-points): 15 s on 16 vCPUs (AMD EPYC)."]}}